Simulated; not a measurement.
{"material": "amorphous Al₀.₆Er₀.₄O₁.₅ on Si", "family": "amorphous insulators on silicon, germanium and other cubic channels", "design": {"channel": "Si", "host": "Al", "guest": "Er", "share": 0.4, "nitrogen": 0}, "what": "one cell of amorphous Al₀.₆Er₀.₄O₁.₅", "formula": "Al26Er18O66", "method": "Quenched from the melt with the learned potential PET-MAD, which also gave the vibrations, and relaxed with its cell in r²SCAN (our DFT code). The gap with vibrations is from one snapshot, so its difference from the gap at rest is noisy. A gap is at Γ. It passes over one filled level for every 20 anions, and up to as many empty ones that are spread over fewer than ten atoms. The optical permittivity is from r²SCAN in VASP.", "check_against_measurements": {"summary": "This method failed its check, against internal photoemission from one group on 12 channels and photoemission from seven groups on silicon. Between channels, a change in the insulator's conduction edge over the channel's valence edge was 0.68 eV off (root mean square), where 0.5 was allowed and predicting no change gives 0.70. A change of insulator was 0.69 eV off for electrons, against 0.64, and 0.87 for holes, against 0.92. Without silica, both were about twice as far off as predicting no change. Against internal photoemission, the conduction edges of insulators other than silica lay 0.5 eV too low on silicon, on average, and 0.5 eV too high on germanium. Barriers for holes were 0.7 eV too high on average, and Al₂O₃'s and HfO₂'s on silicon 0.9 to 2.3 eV too high. Nine of the alloy channels weren't compared, SiGe among them. The channel's gap, which the barrier for electrons subtracts, is unchecked, as are the density, the permittivity and the bonds.", "properties": {}}, "known_limit": "Where our DFT code holds a lanthanide's 4f shell in the core, it uses pslibrary's PAW files with an added f projector. That projector was set by agreement with VASP, so a repeat in VASP isn't wholly independent.", "caveats": ["The learned potential treated Er as Y. DFT has Er with its 4f shell in the core, so the edges leave out any 4f levels.", "By our own rule, a cell is partly crystallised if its cations' strongest Bragg peak is over half a perfect crystal's. Glassy ones have 0.15 to 0.4 of it, and some lie between.", "The hybrid's gaps of these glasses can miss those of real films by about 2 eV either way. Silica's is 9.9 eV against a measured 8.9 (Afanas'ev and Stesmans, 2000)."], "quench_ps": 14.1, "partly_crystallised": false, "density_g_cm3": 5.686, "optical_permittivity_zz": 3.142, "gap_ev": {"r2scan": 4.416, "hse06": 5.444, "dielectric_dependent_pbe0": 6.835, "dielectric_dependent_pbe0_with_vibrations": 6.455}, "cations": {"Al": {"anions_around": 4.308, "median_bond_angstrom": 1.781}, "Er": {"anions_around": 6.389, "median_bond_angstrom": 2.266}}, "largest_force_left_ev_angstrom": 0.043, "structure_from_learned_potential": {"lattice_angstrom": [[11.35, 0.0, 0.0], [0.0, 11.35, 0.0], [0.0, 0.0, 11.35]], "sites_fractional": [["Al", 0.568, 0.2187, 0.8049], ["O", 0.4138, 0.3367, 0.1517], ["O", 0.9356, 0.2651, 0.4294], ["Er", 0.8906, 0.852, 0.1009], ["O", 0.6645, 0.447, 0.1925], ["Er", 0.473, 0.5159, 0.2238], ["O", 0.0807, 0.0387, 0.3443], ["O", 0.292, 0.0301, 0.7207], ["Er", 0.0245, 0.5821, 0.2135], ["O", 0.8425, 0.8482, 0.9199], ["O", 0.6257, 0.3609, 0.4597], ["O", 0.6668, 0.817, 0.505], ["O", 0.8681, 0.2171, 0.0037], ["Er", 0.6801, 0.9314, 0.8767], ["O", 0.9507, 0.689, 0.3619], ["Al", 0.2023, 0.9255, 0.801], ["Er", 0.1297, 0.574, 0.7623], ["Er", 0.0399, 0.1274, 0.9576], ["Er", 0.4416, 0.8083, 0.3991], ["O", 0.3291, 0.7418, 0.097], ["Al", 0.7354, 0.9551, 0.556], ["O", 0.5072, 0.9521, 0.2777], ["O", 0.2027, 0.3137, 0.4538], ["Er", 0.9415, 0.2804, 0.2124], ["O", 0.2045, 0.5617, 0.9323], ["Al", 0.4611, 0.2385, 0.045], ["O", 0.9482, 0.4881, 0.4771], ["Al", 0.3969, 0.6296, 0.6556], ["O", 0.4642, 0.5813, 0.0308], ["Er", 0.9413, 0.8415, 0.7571], ["O", 0.7314, 0.5885, 0.4913], ["O", 0.9909, 0.0153, 0.1138], ["Er", 0.6909, 0.0236, 0.2838], ["Al", 0.3076, 0.0156, 0.017], ["Al", 0.73, 0.7025, 0.5965], ["O", 0.9632, 0.6573, 0.8184], ["Al", 0.5194, 0.4683, 0.5069], ["Al", 0.8294, 0.5864, 0.8168], ["O", 0.768, 0.9313, 0.7044], ["O", 0.4924, 0.1463, 0.6894], ["O", 0.6145, 0.2492, 0.062], ["O", 0.1761, 0.786, 0.7393], ["Al", 0.2211, 0.8127, 0.1866], ["O", 0.8277, 0.2275, 0.64], ["O", 0.424, 0.6753, 0.8019], ["Al", 0.4366, 0.8166, 0.8558], ["Al", 0.9194, 0.1518, 0.5393], ["O", 0.5094, 0.9086, 0.7555], ["O", 0.0629, 0.9745, 0.8395], ["O", 0.3153, 0.9003, 0.9116], ["Al", 0.6414, 0.2909, 0.2128], ["Al", 0.7331, 0.1484, 0.0332], ["O", 0.9098, 0.4452, 0.1273], ["Al", 0.2683, 0.3803, 0.5891], ["O", 0.132, 0.9027, 0.5328], ["O", 0.2664, 0.5206, 0.1817], ["Al", 0.0538, 0.375, 0.4566], ["O", 0.8225, 0.6568, 0.1549], ["O", 0.4692, 0.5704, 0.4029], ["O", 0.353, 0.7518, 0.5705], ["O", 0.421, 0.0928, 0.0891], ["Er", 0.242, 0.3242, 0.2562], ["Al", 0.1133, 0.057, 0.1986], ["O", 0.5472, 0.1868, 0.2872], ["O", 0.555, 0.708, 0.2249], ["O", 0.4052, 0.0043, 0.5102], ["Er", 0.824, 0.2972, 0.8194], ["O", 0.7668, 0.2003, 0.2238], ["Al", 0.4881, 0.7321, 0.0878], ["Al", 0.3201, 0.1691, 0.8027], ["O", 0.5406, 0.8159, 0.9717], ["O", 0.2263, 0.9659, 0.1377], ["O", 0.2908, 0.5195, 0.6592], ["O", 0.7483, 0.5311, 0.9435], ["O", 0.1177, 0.2069, 0.1509], ["Al", 0.9681, 0.635, 0.5066], ["O", 0.6811, 0.134, 0.8742], ["Al", 0.7776, 0.5181, 0.0968], ["Al", 0.4359, 0.0016, 0.6596], ["O", 0.6554, 0.0616, 0.479], ["Al", 0.0944, 0.2622, 0.6944], ["O", 0.8767, 0.0062, 0.5022], ["Al", 0.1987, 0.7749, 0.5825], ["O", 0.6259, 0.3577, 0.7903], ["O", 0.238, 0.1235, 0.93], ["O", 0.3114, 0.1417, 0.3194], ["O", 0.2525, 0.2667, 0.7074], ["Er", 0.2128, 0.0734, 0.4831], ["O", 0.0746, 0.7665, 0.1617], ["O", 0.064, 0.1466, 0.5979], ["Er", 0.5738, 0.5415, 0.8337], ["O", 0.4366, 0.2326, 0.8913], ["O", 0.8454, 0.4629, 0.7262], ["O", 0.5305, 0.5524, 0.6379], ["O", 0.8135, 0.875, 0.2871], ["Er", 0.9864, 0.8822, 0.4046], ["O", 0.2711, 0.8127, 0.3302], ["O", 0.0701, 0.4095, 0.2977], ["Al", 0.4322, 0.0823, 0.2473], ["O", 0.8855, 0.7447, 0.5842], ["O", 0.7117, 0.668, 0.7494], ["Al", 0.2987, 0.5893, 0.0443], ["O", 0.0184, 0.2627, 0.8241], ["O", 0.7226, 0.001, 0.077], ["O", 0.097, 0.3991, 0.6223], ["Er", 0.795, 0.4023, 0.5444], ["O", 0.1091, 0.6528, 0.5617], ["Er", 0.5201, 0.1959, 0.487], ["Er", 0.7381, 0.6981, 0.3275], ["O", 0.4129, 0.3554, 0.5342]]}, "structure_after_r2scan": {"lattice_angstrom": [[11.421, -0.309, -0.085], [-0.309, 11.209, -0.097], [-0.085, -0.097, 10.888]], "sites_fractional": [["Al", 0.565, 0.2341, 0.817], ["O", 0.4222, 0.3257, 0.1808], ["O", 0.9353, 0.2777, 0.4413], ["Er", 0.9103, 0.8193, 0.1021], ["O", 0.663, 0.456, 0.2104], ["Er", 0.479, 0.5096, 0.2062], ["O", 0.0603, 0.1013, 0.3547], ["O", 0.28, 0.0337, 0.703], ["Er", 0.0052, 0.5698, 0.2402], ["O", 0.8361, 0.8645, 0.9359], ["O", 0.6455, 0.3499, 0.4257], ["O", 0.669, 0.7969, 0.5015], ["O", 0.8755, 0.1986, 0.0189], ["Er", 0.6784, 0.9481, 0.8871], ["O", 0.9381, 0.7218, 0.3601], ["Al", 0.1958, 0.9227, 0.7873], ["Er", 0.1299, 0.5937, 0.7402], ["Er", 0.0405, 0.1202, 0.962], ["Er", 0.4481, 0.7718, 0.3803], ["O", 0.3356, 0.734, 0.1002], ["Al", 0.73, 0.9425, 0.5592], ["O", 0.4855, 0.932, 0.2787], ["O", 0.215, 0.3242, 0.4608], ["Er", 0.9481, 0.2571, 0.2267], ["O", 0.2144, 0.559, 0.9039], ["Al", 0.469, 0.2316, 0.0669], ["O", 0.9476, 0.5051, 0.4431], ["Al", 0.4038, 0.6453, 0.6446], ["O", 0.471, 0.5824, 0.017], ["Er", 0.9251, 0.8351, 0.768], ["O", 0.7113, 0.5617, 0.4901], ["O", 0.004, 0.9833, 0.1605], ["Er", 0.6689, 0.0097, 0.2781], ["Al", 0.3038, 0.0084, 0.0181], ["Al", 0.7094, 0.6788, 0.6057], ["O", 0.968, 0.6613, 0.8411], ["Al", 0.5576, 0.4847, 0.4941], ["Al", 0.8367, 0.5775, 0.8264], ["O", 0.7672, 0.927, 0.7119], ["O", 0.4745, 0.1559, 0.7049], ["O", 0.6193, 0.2627, 0.0867], ["O", 0.1725, 0.791, 0.7024], ["Al", 0.2195, 0.7935, 0.1884], ["O", 0.8163, 0.2254, 0.6412], ["O", 0.4278, 0.6805, 0.799], ["Al", 0.4348, 0.8268, 0.8459], ["Al", 0.9171, 0.1551, 0.5453], ["O", 0.5052, 0.9229, 0.7432], ["O", 0.0607, 0.9619, 0.8431], ["O", 0.31, 0.8966, 0.9015], ["Al", 0.6436, 0.2955, 0.2593], ["Al", 0.73, 0.1618, 0.0582], ["O", 0.8991, 0.4232, 0.1499], ["Al", 0.3053, 0.3842, 0.5858], ["O", 0.1316, 0.9136, 0.4853], ["O", 0.2828, 0.502, 0.1638], ["Al", 0.0629, 0.3899, 0.4608], ["O", 0.8294, 0.641, 0.1576], ["O", 0.4782, 0.5724, 0.3915], ["O", 0.3638, 0.7708, 0.56], ["O", 0.4185, 0.0847, 0.0998], ["Er", 0.2423, 0.325, 0.2487], ["Al", 0.1381, 0.0658, 0.2179], ["O", 0.5387, 0.1693, 0.3061], ["O", 0.5661, 0.7096, 0.2172], ["O", 0.3962, 0.055, 0.4942], ["Er", 0.8284, 0.2962, 0.8271], ["O", 0.7624, 0.1941, 0.2414], ["Al", 0.4917, 0.737, 0.0812], ["Al", 0.3271, 0.1749, 0.8008], ["O", 0.5386, 0.8299, 0.9669], ["O", 0.2246, 0.9488, 0.1426], ["O", 0.297, 0.5302, 0.6392], ["O", 0.7531, 0.5042, 0.9462], ["O", 0.1182, 0.2022, 0.1354], ["Al", 0.9671, 0.6537, 0.4989], ["O", 0.68, 0.1544, 0.8805], ["Al", 0.7765, 0.4972, 0.1058], ["Al", 0.4242, 0.0086, 0.645], ["O", 0.64, 0.0409, 0.4909], ["Al", 0.0982, 0.2805, 0.705], ["O", 0.8663, 0.0084, 0.499], ["Al", 0.2067, 0.7833, 0.5193], ["O", 0.6226, 0.3692, 0.7697], ["O", 0.2398, 0.1171, 0.9258], ["O", 0.2767, 0.1243, 0.2981], ["O", 0.2576, 0.2804, 0.7084], ["Er", 0.2027, 0.0974, 0.4947], ["O", 0.0813, 0.7282, 0.1493], ["O", 0.0581, 0.155, 0.6124], ["Er", 0.5734, 0.5446, 0.8343], ["O", 0.4383, 0.2482, 0.9088], ["O", 0.8559, 0.4593, 0.7252], ["O", 0.5459, 0.5882, 0.6279], ["O", 0.7961, 0.8719, 0.268], ["Er", 0.9706, 0.9229, 0.3688], ["O", 0.2625, 0.7754, 0.3432], ["O", 0.0813, 0.4031, 0.2963], ["Al", 0.4159, 0.0675, 0.2709], ["O", 0.8722, 0.7163, 0.6022], ["O", 0.7183, 0.661, 0.7703], ["Al", 0.3012, 0.5833, 0.0288], ["O", 0.0184, 0.2623, 0.8369], ["O", 0.6875, 0.0141, 0.0802], ["O", 0.0768, 0.4128, 0.6269], ["Er", 0.8128, 0.3994, 0.5387], ["O", 0.1154, 0.6523, 0.5262], ["Er", 0.5437, 0.1981, 0.5077], ["Er", 0.7355, 0.693, 0.3234], ["O", 0.45, 0.3674, 0.5399]]}, "run_times": ["r²SCAN and HSE06 on the channel's crystal in our DFT code (8 atoms): 26 s on 16 vCPUs (Intel Xeon).", "melt, quench and vibrations of the glass with PET-MAD, 6 runs (110 atoms): 2,093 to 2,158 s each on 4 vCPUs (AMD EPYC).", "r²SCAN relaxation of the glass in our DFT code, 6 runs (110 atoms): 193 to 524 s each on 16 vCPUs (AMD EPYC, Intel Xeon).", "levels of the glass in our DFT code, once with HSE06 and twice with dielectric-dependent PBE0, 6 runs (110 atoms): 209 to 415 s each on 16 vCPUs (AMD EPYC, Intel Xeon).", "melt and quench of the insulator on the channel with PET-MAD, 10 runs (229 atoms): 560 to 1,399 s each on 16 vCPUs (AMD EPYC, Intel Xeon).", "r²SCAN relaxation of the stack in our DFT code, 10 runs (229 atoms): 101 to 388 s each on 16 vCPUs (AMD EPYC, Intel Xeon)."]}